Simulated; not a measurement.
{"formula": "SbP2O6F", "space_group": "C2/c", "property": "lattice thermal conductivity", "of": {"temperature_K": 300}, "method": {"name": "harmonic phonons by finite displacements in r²SCAN+rVV10", "program": "Our DFT code for the forces and phonopy 4.13 for the interpolation, with our own scripts for the force constants and sums", "known_error": "In our tests of r²SCAN, 11 of 136 crystals with a measured structure had an imaginary mode, and in 7 crystals whose lowest mode was at 20i to 73i cm⁻¹, VASP's lay within 9 cm⁻¹ of it."}, "notes": ["The values leave out spin–orbit coupling.", "The remaining notes are on the crystal's structure and ground state.", "The gap in r²SCAN+rVV10 is typically 20 to 30% too narrow, by our tests."], "caution": "Some of these results are doubtful; see the notes after them.", "values": {"conductivity_W_per_m_K": null}, "structure": {"cell": {"a": 13.278, "b": 11.462, "c": 4.341, "beta": 117.39}, "sites": [["Sb", "4e", 0, 0.2381, 0.25], ["P", "8f", 0.2387, 0.0819, 0.5578], ["O", "8f", 0.1133, 0.1054, 0.428], ["O", "8f", 0.1772, 0.3303, 0.2309], ["O", "8f", 0.2402, 0.4564, 0.7585], ["F", "4e", 0, 0.7988, 0.25]], "relaxed_in": "r²SCAN+rVV10", "starting_structure": "a calculated one from the Alexandria database"}, "ground_state": {"method": "r²SCAN+rVV10", "program": "our DFT code", "energy_above_hull_meV_per_atom": 48, "magnetic_order": "none"}, "notes_on_the_results": {"notes": ["No conductivity was calculated, since the Boltzmann equation needs every phonon to be real.", "There are imaginary modes at 3 of the 6 wavevectors that were calculated. The lowest calculated mode is 190i cm⁻¹ at Γ. It has 60% of its kinetic energy on F and 32% on Sb, and moves the atoms mostly along c. F moves furthest. So the crystal would distort at 0 K, unless zero-point motion prevents it. Heat can make such a structure stable, which harmonic phonons can't show.", "The remaining notes are on the crystal's structure and ground state.", "The crystal's relaxation moved far from the starting structure."]}, "run_times": {"this_property": ["Our DFT code, r²SCAN+rVV10 single point, 33 runs (20 atoms, 32 k-points): 11 to 21 s each on 4 vCPUs (AMD EPYC), summing to 9.2 min.", "Our DFT code, r²SCAN+rVV10 single point, 106 runs (40 atoms, 16 k-points): 8 to 18 s each on 16 vCPUs, summing to 23 min.", "Our DFT code, r²SCAN DFPT permittivity and Born charges with their ground state (20 atoms, 36 k-points, further k-points of its own for the field's response): 22 s on 16 vCPUs (AMD EPYC).", "phonopy, phonon spectrum and thermal properties from given force constants (20 atoms): 16 s on 4 vCPUs (Intel Xeon).", "phonopy, phonon density of states from given force constants (20 atoms): 5 s on 4 vCPUs (Intel Xeon).", "Together these used 6.8 vCPU-hours."]}}